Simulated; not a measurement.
{"material": "amorphous Hf₇₅Si₁₃Ge₁₂ oxide", "family": "optical oxide films and glasses", "design": {"base": "Hf", "second": "Si", "second_percent": 13, "third": "Ge", "third_percent": 12, "fourth": null, "fourth_percent": 0}, "nominal_atomic_percent": {"Ge": 4.0, "Hf": 25.0, "O": 66.67, "Si": 4.33}, "method": "One cell of this glass, which learned potentials quenched from the melt and DFT then relaxed. One cell's values scatter about the glass's. Springs kept the hot anions from pairing. So fast a quench leaves more disorder than a real glass has, and the composition may really crystallise or unmix. VASP then calculated the cells in r²SCAN+rVV10 at one k-point, without spin. A learned potential proposes how the ions follow a strain or a field, and directions in which it slides are pinned. That can leave one cell's modulus a fifth too high. The moduli are Voigt's averages, an upper bound. Neighbours are counted within 1.32 times the cation's usual distance to its three nearest anions, and their means are over the cations. The mean bond length averages each kind of bond's median. The formation energy is from the elements' crystals and molecules, with no correction. The electrons' responses are plain r²SCAN's. The spectrum is of independent electrons on a finer mesh, with the empty bands raised by HSE06's shift. Tauc's line is fitted where α is 30,000 to 200,000 per cm, and no gap is given where it ends well below the cells' lowest transitions. The index is at 633 nm, from ε∞ in a finite field, with that spectrum's dispersion.", "check_against_measurements": {"summary": "Against measurements on dense films and bulk glasses of oxides and oxynitrides, this method's mean error, and its root-mean-square error in a change, were: density 1% low and 5% (45 cases); Young's modulus 18% low and 21% (29 cases); index 1% high and 3% (34 cases); dielectric constant κ 3% low and 37% (76 cases); Tauc gap 13% low and 23% (31 cases, and 1 with no value). Over amorphous materials of all sorts, they were 1% high and 2% for 50 bond lengths, and 1% high and 13% for 53 coordination numbers. No formation energy or thermal conductivity was compared.", "properties": {"density": {"bar": "met", "least_change_taken_as_resolved": "12%"}, "Young's modulus": {"bar": "missed, with an error in a change of 21% (23% among films), against a bar of 11% and 64% for predicting no change", "least_change_taken_as_resolved": "26%"}, "refractive index": {"bar": "missed, with an error in a change of 4.1% among films, against a bar of 3.5% and 19% for predicting no change", "least_change_taken_as_resolved": "7%"}, "dielectric constant κ": {"bar": "missed, with an error in a change of 37% (45% among films), against a bar of 15% and 90% for predicting no change", "least_change_taken_as_resolved": "57%"}, "Tauc gap": {"bar": "missed, with an error in a change of 23%, against a bar of 9% and 39% for predicting no change", "least_change_taken_as_resolved": "26%"}, "mean bond length": {"bar": "missed, with an error in a change of 2.7% among films, against a bar of 2% and 22% for predicting no change", "least_change_taken_as_resolved": "4%"}, "mean coordination number": {"bar": "missed, with an error in a change of 13% (15% among films), against a bar of 10% and 69% for predicting no change", "least_change_taken_as_resolved": "17%"}}}, "atoms_in_the_cell": {"Ge": 4, "Hf": 25, "O": 66, "Si": 4}, "density_g_per_cm3": 8.058, "youngs_modulus_gpa": 134.113, "mean_coordination": 6.03, "mean_bond_length_angstrom": 2.045, "formation_energy_ev_per_atom": -3.379, "bulk_modulus_gpa": 88.523, "shear_modulus_gpa": 53.753, "failures": [], "structure_from_the_learned_potential": {"cubic_cell_side_angstrom": 10.722, "positions_angstrom": {"Ge": [[7.538, 9.108, 9.088], [1.468, 5.661, 9.752], [7.171, 1.349, 8.352], [10.463, 9.848, 9.906]], "Hf": [[7.671, 1.9, 2.416], [1.283, 3.174, 1.411], [6.071, 2.497, 4.987], [4.316, 6.075, 8.228], [0.134, 7.541, 1.458], [3.839, 5.318, 4.895], [3.682, 5.703, 1.113], [6.318, 5.589, 2.732], [5.045, 0.577, 1.398], [2.999, 8.349, 2.853], [0.964, 5.358, 3.73], [9.142, 4.947, 0.634], [3.069, 8.771, 9.739], [10.387, 10.699, 2.389], [2.879, 2.733, 6.761], [10.67, 2.03, 9.256], [7.422, 4.484, 7.96], [6.463, 7.583, 6.051], [6.044, 3.592, 0.062], [2.146, 7.956, 6.063], [9.765, 8.012, 5.069], [0.247, 4.706, 6.736], [7.922, 8.668, 1.958], [10.708, 0.302, 6.302], [2.493, 0.613, 4.117]], "O": [[7.896, 3.302, 4.054], [7.041, 7.352, 3.273], [8.834, 1.875, 8.465], [4.998, 4.304, 1.646], [8.304, 0.07, 1.995], [1.8, 1.981, 10.331], [6.308, 2.783, 8.837], [2.42, 6.805, 4.368], [1.613, 1.497, 2.488], [5.763, 6.564, 0.942], [9.261, 9.109, 8.86], [2.466, 4.329, 2.706], [0.489, 0.072, 4.276], [6.943, 3.378, 6.454], [6.389, 9.342, 5.107], [6.88, 10.708, 9.411], [6.27, 6.079, 7.656], [7.397, 0.933, 4.415], [9.336, 4.829, 7.726], [3.581, 1.842, 8.369], [3.899, 8.208, 0.953], [6.667, 0.762, 6.741], [10.654, 4.583, 2.123], [8.284, 6.953, 5.728], [5.578, 4.48, 4.34], [0.377, 0.168, 8.406], [0.952, 2.985, 7.705], [2.048, 4.309, 5.388], [4.294, 2.191, 0.268], [1.239, 9.182, 2.27], [8.878, 6.768, 1.446], [4.429, 6.914, 6.012], [2.83, 9.325, 4.745], [6.742, 1.755, 0.643], [9.743, 9.119, 0.85], [9.323, 9.113, 3.397], [10.576, 7.002, 3.435], [10.272, 4.202, 4.764], [3.017, 8.143, 7.836], [0.477, 9.0, 6.241], [5.66, 1.726, 2.915], [8.865, 9.96, 5.941], [9.705, 1.939, 5.724], [9.749, 2.03, 3.0], [10.4, 0.632, 0.151], [4.042, 4.501, 6.917], [1.879, 1.075, 6.06], [0.458, 6.538, 5.862], [7.563, 4.09, 1.682], [1.655, 5.541, 8.044], [4.749, 4.901, 9.753], [2.913, 6.668, 9.959], [10.349, 3.395, 10.704], [1.974, 6.733, 1.846], [7.676, 4.685, 9.983], [10.707, 6.215, 10.464], [3.621, 10.668, 10.283], [3.734, 10.425, 2.678], [1.112, 8.76, 10.186], [7.273, 8.178, 10.55], [6.852, 8.674, 7.59], [4.029, 2.05, 5.164], [2.213, 4.487, 0.116], [5.988, 9.433, 1.338], [4.397, 6.439, 3.067], [5.018, 8.051, 9.513]], "Si": [[7.377, 10.521, 5.566], [5.588, 8.077, 0.343], [3.285, 1.527, 9.904], [9.417, 2.842, 4.433]]}}, "structure_relaxed_by_dft": {"cubic_cell_side_angstrom": 10.686, "positions_angstrom": {"Ge": [[7.487, 9.062, 9.007], [1.465, 5.626, 9.715], [7.131, 1.334, 8.305], [10.419, 9.811, 9.885]], "Hf": [[7.654, 1.898, 2.388], [1.264, 3.164, 1.428], [6.061, 2.484, 4.97], [4.287, 6.085, 8.182], [0.134, 7.52, 1.446], [3.803, 5.267, 4.853], [3.673, 5.695, 1.126], [6.327, 5.54, 2.734], [5.035, 0.573, 1.379], [3.002, 8.324, 2.851], [0.942, 5.363, 3.72], [9.105, 4.944, 0.62], [3.047, 8.737, 9.721], [10.361, 10.664, 2.393], [2.864, 2.728, 6.746], [10.635, 2.019, 9.238], [7.384, 4.508, 7.923], [6.433, 7.54, 5.935], [6.018, 3.598, 0.057], [2.153, 7.913, 6.039], [9.738, 7.998, 5.074], [0.237, 4.675, 6.709], [7.883, 8.638, 1.976], [10.678, 0.311, 6.299], [2.509, 0.614, 4.123]], "O": [[7.855, 3.318, 4.015], [7.003, 7.311, 3.346], [8.824, 1.764, 8.409], [4.986, 4.286, 1.658], [8.271, 0.064, 1.979], [1.79, 1.986, 10.313], [6.309, 2.791, 8.802], [2.405, 6.773, 4.345], [1.629, 1.492, 2.488], [5.786, 6.527, 0.95], [9.22, 9.105, 8.803], [2.466, 4.319, 2.727], [0.495, 0.089, 4.28], [6.97, 3.366, 6.426], [6.368, 9.329, 5.034], [6.792, 10.653, 9.354], [6.231, 6.085, 7.575], [7.426, 0.958, 4.395], [9.319, 4.789, 7.749], [3.581, 1.838, 8.351], [3.897, 8.142, 0.95], [6.602, 0.772, 6.684], [10.61, 4.6, 2.115], [8.277, 6.91, 5.739], [5.569, 4.471, 4.343], [0.434, 0.155, 8.418], [0.949, 2.958, 7.684], [2.011, 4.273, 5.377], [4.279, 2.202, 0.28], [1.229, 9.157, 2.273], [8.833, 6.745, 1.477], [4.374, 6.901, 5.972], [2.821, 9.293, 4.73], [6.715, 1.744, 0.627], [9.684, 9.081, 0.845], [9.275, 9.098, 3.404], [10.539, 7.012, 3.438], [10.198, 4.236, 4.745], [2.988, 8.088, 7.83], [0.495, 8.984, 6.221], [5.654, 1.709, 2.911], [8.84, 9.942, 5.932], [9.698, 1.97, 5.709], [9.737, 2.053, 2.977], [10.382, 0.632, 0.188], [4.036, 4.481, 6.87], [1.892, 1.056, 6.064], [0.464, 6.517, 5.854], [7.54, 4.069, 1.661], [1.676, 5.494, 8.004], [4.736, 4.901, 9.706], [2.891, 6.646, 9.942], [10.288, 3.37, 10.682], [1.959, 6.707, 1.847], [7.637, 4.699, 9.942], [10.659, 6.186, 10.419], [3.603, 10.632, 10.28], [3.732, 10.373, 2.666], [1.094, 8.7, 10.192], [7.258, 8.135, 10.486], [6.813, 8.651, 7.49], [4.005, 2.057, 5.126], [2.206, 4.465, 0.136], [5.967, 9.382, 1.324], [4.388, 6.419, 3.056], [4.992, 8.002, 9.464]], "Si": [[7.354, 10.494, 5.532], [5.587, 8.026, 0.322], [3.273, 1.526, 9.884], [9.376, 2.857, 4.413]]}}, "run_times": ["melt and quench on the learned potential PET-MAD-S 1.6, 6 runs (99 to 102 atoms): 4,817 to 18,138 s each on 4 vCPUs (AMD EPYC, Intel Xeon).", "r²SCAN+rVV10 relaxation in VASP, 6 runs (99 to 102 atoms): 517 to 1,425 s each on 16 vCPUs (AMD EPYC, Intel Xeon).", "r²SCAN response to a field in VASP, 4 runs (99 to 102 atoms): 1,043 to 2,814 s each on 16 vCPUs (AMD EPYC, Intel Xeon).", "r²SCAN+rVV10 force constants in VASP, 4 runs (99 to 102 atoms): 965 to 1,401 s each on 16 vCPUs (AMD EPYC, Intel Xeon).", "r²SCAN+rVV10 elastic constants in VASP, 6 runs (99 to 102 atoms): 1,525 to 2,377 s each on 16 vCPUs (AMD EPYC, Intel Xeon).", "HSE06 levels in VASP, 4 runs (99 to 102 atoms): 199 to 307 s each on 16 vCPUs (AMD EPYC, Intel Xeon).", "r²SCAN optical spectrum in VASP, 4 runs (99 to 102 atoms): 556 to 785 s each on 16 vCPUs (AMD EPYC, Intel Xeon)."]}